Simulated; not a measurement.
{"formula": "Li2Ni3AsO8", "space_group": "R-3", "property": "effective masses", "method": {"name": "r²SCAN+U without spin–orbit coupling or phonons, as the bare bands' conductivity masses, averaged over each edge's carriers at 300 K", "program": "The DFT code and BoltzTraP2 26.3.1"}, "notes": ["A carrier's mass is the harmonic mean over directions.", "The distance to the next band is the least at one k-point, among the states within 0.1 eV of the edge.", "A density-of-states mass is that of one band with both spins which would hold as many carriers.", "The moments are held in their order, which a real crystal may have lost at 300 K. Another order, even of nearly the same energy, can halve or double a heavy mass.", "These masses can depend strongly on the U, and with the same U two codes differed by a quarter in one of our tests. Real carriers in such a crystal may hop as small polarons, which are left out.", "Coordinates of k are in the reciprocal axes of the conventional cell.", "The remaining notes are on the crystal's structure and ground state.", "In our tests on oxides, the gap in r²SCAN with a U missed measured ones by 0.5 eV on average, and was about as often too wide as too narrow.", "r²SCAN+U can choose the wrong magnetic order, or give one to a crystal that really has none."], "caution": "Some of these results are doubtful; see the notes after them.", "values": {"electron_mass_mₑ": 5.0, "electron_masses_by_direction_mₑ": {"in the ab plane": 5.6, "along c": 4.2}, "electron_density_of_states_mass_mₑ": 9.1, "effective_density_of_conduction_states_at_300_K_per_cm3": 6.9e+20, "conduction_bottom_at": "near k = (0.61, −0.42, 0.38)", "distance_to_the_next_conduction_band_of_its_spin_eV": 0.01, "distance_to_the_conduction_bottom_of_the_other_spin_eV": 1.38, "hole_mass_mₑ": 2.1, "hole_masses_by_direction_mₑ": {"in the ab plane": 2.4, "along c": 1.7}, "hole_density_of_states_mass_mₑ": 2.5, "effective_density_of_valence_states_at_300_K_per_cm3": 9.7e+19, "valence_top_at": "Γ", "distance_to_the_next_valence_band_of_its_spin_eV": 0.0, "distance_to_the_valence_top_of_the_other_spin_eV": 1.12}, "structure": {"cell": {"a": 5.736, "c": 14.099}, "sites": [["Li", "6c", 0, 0, 0.368], ["Ni", "9d", 0.5, 0, 0.5], ["As", "3a", 0, 0, 0], ["O", "6c", 0, 0, 0.23], ["O", "18f", 0.0385, 0.492, 0.7454]], "relaxed_in": "r²SCAN+U (U = 2.4 eV on Ni)", "starting_structure": "a calculated one, made by putting other elements into a structure from the Materials Project or the Crystallography Open Database and relaxing it with the learned potential PET-OMat"}, "ground_state": {"method": "r²SCAN+U", "program": "dft", "energy_above_hull_meV_per_atom": 23, "magnetic_order": "ferromagnetic", "kind_of_order_is_decided_in_this_method": false}, "notes_on_the_results": {"notes": ["Two bands of one spin meet at the valence top, to within 5 meV.", "The gap of these bands, 0.78 eV, is well under HSE06's, 2.34, but HSE06 can overstate the gaps of such compounds, so either may be the nearer.", "The remaining notes are on the crystal's structure and ground state.", "The magnetic order is undecided, since the lowest states are too close to rank with confidence."], "on_the_method": {"known_error": "We have no test on magnets or on bands as narrow as its electrons', whose masses depend strongly on the functional and the U, and whose real carriers often hop as small polarons."}}, "run_times": {"this_property": ["r²SCAN+U single point with band energies, 7 runs (14 atoms, 400 k-points, spin-polarised): from 13 s (bands at 1 k-point) to 56 s (bands at 265 k-points) on 16 vCPUs (Intel Xeon), summing to 3.4 min.", "BoltzTraP2, band interpolation and Boltzmann transport (14 atoms, 6 bands, 589 irreducible k-points): 31 s on 4 vCPUs (AMD EPYC).", "Together these used 57 vCPU-minutes."]}}